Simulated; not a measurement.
{"material": "amorphous Zr₅₁Ba₂₈Ti₂₁ oxide", "nominal_atomic_percent": {"Ba": 10.29, "O": 63.24, "Ti": 7.72, "Zr": 18.75}, "how_its_cells_were_made": "The learned potential PET-MAD-S 1.6 cooled 6 melts of about 101 atoms (starting temperature 4000 to 4500 K) at 87 to 99 K/ps, with its pressure corrected to DFT's, to 45% of their starting temperature, and then to 300 K in a few ps. VASP, in r²SCAN+rVV10 without spin, then relaxed each glass's atoms and volume at 0 K. Springs kept the hot anions from pairing. So fast a quench leaves more disorder than a real glass has, and the composition may really crystallise or unmix.", "cell": "Number 2 of 6. One cell's values scatter about the glass's.", "atoms_in_the_cell": {"Ba": 11, "O": 65, "Ti": 8, "Zr": 19}, "structure": {"method": "A learned potential's quench, last relaxed in r²SCAN+rVV10 by our DFT code.", "cubic_cell_side_angstrom": 11.515, "positions_angstrom": {"Ba": [[7.55, 8.6, 11.04], [3.87, 3.54, 11.49], [1.65, 9.86, 6.94], [10.33, 7.13, 4.88], [10.14, 11.17, 2.98], [6.6, 9.43, 3.41], [7.76, 4.5, 10.11], [0.21, 6.68, 1.19], [3.44, 1.23, 4.33], [9.72, 3.61, 1.56], [5.96, 1.06, 8.97]], "O": [[6.8, 2.68, 7.02], [4.33, 9.28, 11.48], [6.14, 7.62, 1.4], [1.08, 4.5, 6.1], [8.7, 6.85, 9.3], [2.17, 10.65, 10.74], [10.21, 8.61, 10.88], [9.49, 8.59, 7.48], [7.6, 2.79, 4.5], [7.23, 10.52, 6.28], [8.41, 1.55, 2.01], [1.41, 4.49, 0.27], [11.07, 6.3, 7.39], [11.12, 5.14, 3.19], [11.29, 5.95, 10.23], [5.78, 1.14, 1.24], [9.0, 0.94, 5.7], [0.68, 9.02, 9.36], [11.08, 2.32, 7.57], [5.32, 3.55, 9.34], [11.17, 11.2, 5.97], [3.85, 8.86, 2.59], [4.99, 6.81, 3.94], [3.95, 9.32, 8.47], [8.21, 6.1, 6.05], [3.05, 5.87, 5.17], [4.82, 5.44, 1.56], [3.68, 2.91, 6.75], [0.4, 10.24, 1.32], [9.13, 0.05, 8.26], [2.1, 8.24, 0.55], [9.24, 9.47, 4.68], [6.12, 0.6, 3.95], [8.06, 10.28, 1.54], [2.26, 3.63, 3.34], [7.65, 6.36, 3.48], [1.85, 2.65, 9.74], [9.73, 0.0, 11.17], [7.08, 4.0, 1.64], [3.93, 9.18, 5.55], [8.09, 1.86, 10.37], [6.39, 7.99, 5.94], [3.71, 5.53, 7.55], [2.36, 0.73, 8.0], [4.86, 3.21, 3.36], [6.3, 8.54, 8.43], [6.24, 5.91, 8.21], [3.86, 1.07, 10.54], [9.1, 4.16, 7.9], [0.23, 0.45, 9.74], [10.57, 3.2, 10.51], [3.09, 11.33, 1.94], [1.4, 7.56, 5.75], [5.1, 0.21, 6.59], [2.38, 7.38, 8.3], [4.07, 6.97, 10.46], [8.3, 6.11, 0.71], [10.92, 2.05, 3.93], [1.5, 9.2, 3.56], [1.04, 4.5, 8.4], [1.24, 1.94, 5.64], [6.33, 10.99, 10.88], [2.68, 6.52, 2.57], [6.05, 4.81, 5.62], [10.15, 4.02, 5.6]], "Ti": [[1.95, 6.14, 6.83], [10.86, 1.47, 5.81], [6.93, 5.92, 1.8], [2.1, 0.82, 9.74], [6.47, 6.45, 4.92], [0.57, 4.19, 10.27], [2.15, 9.74, 1.95], [10.82, 4.47, 7.33]], "Zr": [[8.1, 4.01, 6.03], [9.27, 10.39, 6.48], [3.8, 4.94, 3.44], [10.64, 7.49, 9.17], [4.49, 11.25, 0.34], [1.82, 2.74, 7.45], [7.79, 0.41, 0.45], [2.67, 8.76, 10.12], [4.55, 7.12, 8.56], [6.59, 2.35, 2.74], [0.51, 3.75, 4.26], [7.74, 7.35, 7.63], [5.14, 4.09, 7.45], [4.13, 7.4, 1.16], [5.33, 9.74, 6.87], [6.91, 1.01, 5.69], [2.98, 7.81, 4.27], [9.88, 1.36, 9.49], [11.37, 10.27, 10.93]]}}, "density": {"method": "The volume that VASP's r²SCAN+rVV10 gave after the learned potential's quench.", "known_error": "It was 4% from the measured density (root mean square) in 45 oxide glasses and dense films.", "g_per_cm3": 5.08}, "thermal_conductivity": {"method": "Calculated by the harmonic theory of Allen and Feldman, in r²SCAN+rVV10 without spin, by our plane-wave PAW DFT code. That relaxed the cell's atoms again at its volume, to 0.003 eV/Å, and found its force constants by perturbation theory, at 500 eV and Γ. They were interpolated to 4×4×4 wavevectors, with the long-ranged forces of the Born charges. A mode's diffusivity sums its couplings to the others by the heat flux, and we gave that sum's delta function a Gaussian's standard deviation of 0.99 meV, which is four spacings of the lower half of the modes. The modes have Bose–Einstein statistics, and the structure is frozen at every temperature. Anharmonicity, the long free paths of sound waves, any electrons' heat and a film's interfaces are left out.", "known_error": "It usually reads low, and it failed its check on films. For about 55 bulk oxide glasses at room temperature, it gave a median 0.8 of the measured value, and 0.65 to 1.1 for eight in ten. About a quarter of those were measured as diffusivities, which we multiplied by our own heat capacities. For 19 oxide and nitride films the median was 0.8 too, but that range was 0.5 to 1.6, and it predicted the changes between one laboratory's films no better than assuming none. In–Zn and In–Ga–Zn oxides read 0.45 to 0.75, and no oxide of Hf or Zr could be checked. Other temperatures are nearly unchecked, and the cold values can be much lower still, as Si₃N₄'s was at 100 K.", "at_300_k_w_per_m_k": 0.734, "along_x_y_and_z_at_300_k_w_per_m_k": [0.732, 0.783, 0.688], "by_temperature_w_per_m_k": {"100 K": 0.378, "150 K": 0.515, "200 K": 0.614, "250 K": 0.684, "300 K": 0.734, "400 K": 0.796, "500 K": 0.829, "600 K": 0.85}}, "dielectric_response": {"method": "Perturbation theory in r²SCAN+rVV10 by our DFT code, on a shifted 2×2×2 mesh, with the ions' part from the harmonic modes at Γ. One soft mode can dominate that part in a cell.", "known_error": "These weren't themselves checked against measurements. In 356 oxide cells both constants were a median 2% above those of a method in VASP, whose static constant erred by about 25% against measured oxides. That one was 1.6 to 1.8 times too high for five of nine films with much La or Zr, and only 0.4 to 0.6 of the four highest measured constants, those of Nb₂O₅, SrTa₂O₆, LaLuO₃ and a bismuth borate.", "electronic_dielectric_constant": 4.16, "static_dielectric_constant": 17.7, "mean_born_charges_e": {"Ba": 2.83, "O": -2.45, "Ti": 4.37, "Zr": 4.9}}, "run_times": ["r²SCAN+rVV10 relaxation, perturbation theory with a field and Allen–Feldman sums in our DFT code (103 atoms): 685 s on 16 vCPUs (AMD EPYC)."]}